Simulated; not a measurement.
{"formula": "Na2LiAs2", "space_group": "C2/m", "property": "optical response and colour of a metal", "method": {"name": "r²SCAN", "program": "dft", "known_error": "In our tests on 21 metals, its reflectance near 633 nm missed the measured one by 4 percentage points in the median, but by 19 to 28 in copper, TiN and AuAl₂, and in an earlier test by 38 in VN."}, "notes": ["The spectrum is that of independent particles, without local fields or spin–orbit coupling. The free electrons' damping isn't calculated, but taken as 0.1 eV. The transitions between bands are smeared by 0.1 eV, and their lifetimes, which would smooth peaks and dips, are left out.", "A reflectance is a flat surface's at normal incidence, and the colour is that of its mirror reflection in daylight. They and ε are means over polarisations. The film is free-standing and has that mean ε, and the sunlight is AM1.5G. The sphere is far smaller than the wavelength, and a value for a range is a mean over photon energy. The dip is the lowest clear local minimum from 390 to 750 nm, and its place is only rough.", "The lowest plasmon is taken as the first energy at which ε₁ rises through zero with an ε₂ under 2, or under 5 if that zero is sharp. The strongest peak of energy loss can lie far higher."], "values": {"unscreened_plasma_energy_of_free_electrons_eV": 2.93, "least_unscreened_plasma_energy_over_polarisations_eV": 2.05, "polarisation_of_plasmon_and_onset": "in the direction in which the crystal conducts best", "lowest_plasmon_eV": 1.71, "interband_onset_eV": null, "width_of_clear_window_above_plasmon_eV": 0.41, "reflectance_percent": {"450 nm": 19, "550 nm": 24, "633 nm": 17, "650 nm": 16}, "permittivity_at_633_nm": {"ε1": 5.8, "ε2": 1.6}, "dip_in_reflectance": {"wavelength_nm": 690, "reflectance_percent": 14}, "interband_ε2": {"0.5 eV": 9.2, "0.75 eV": 5.4, "1 eV": 2.5, "1.25 eV": 1.4, "1.5 eV": 1.0, "2 eV": 1.7, "3 eV": 4.7, "5 eV": 6.6}, "colour_CIELAB": {"L*": 54, "a*": -7, "b*": 3, "C*": 7}, "sunlight_absorbed_by_an_opaque_piece_percent": 67, "daylight_through_a_10_nm_film_percent": 66, "width_of_hyperbolic_range_eV": 0.44, "absorption_of_a_small_sphere_in_water_um2_per_um3": {"400 to 700 nm": 8.7, "700 to 1350 nm": 18}, "mean_interband_ε2_from_800_to_2500_nm": 3.5}, "structure": {"cell": {"a": 11.059, "b": 4.359, "c": 10.249, "beta": 119.36}, "sites": [["Na", "4i", 0.01, 0, 0.1826], ["Na", "4i", 0.1896, 0, 0.6012], ["Li", "4i", 0.2749, 0, 0.1257], ["As", "4i", 0.3749, 0, 0.9398], ["As", "4i", 0.4884, 0, 0.61]], "relaxed_in": "r²SCAN", "starting_structure": "a calculated one from the Alexandria database"}, "ground_state": {"method": "r²SCAN", "program": "dft", "energy_above_hull_meV_per_atom": 39, "magnetic_order": "none"}, "notes_on_the_results": {"notes": ["The free electrons' plasma energy is 2.93 eV (3.5 along b, 3.0 at 17° from a and 2.0 at 46° from c). The plasmon is given for light polarised in the direction in which the crystal conducts best. With the transitions between bands, the lowest plasmon lies at 1.71 eV, where that polarisation's ε₁ rises through zero and ε₂, with the free electrons' part, is 0.53.", "Up to 8 eV, the mean ε₂ of the transitions between bands has local peaks of 4.3 at 2.3 eV and 9.0 at 4.4 eV. For light polarised in the direction in which the crystal conducts best, the ε₂ of the transitions between bands is already over 1 at 0.3 eV, the lowest energy that is looked at, so no onset is given. But it falls under 1 higher up. Counting only energies below 5 eV, it stays there longest from 1.31 eV, and that stretch ends at 2.12 eV. It stays under 1 from the plasmon up to 2.12 eV, which is a clear window of 0.41 eV.", "At 633 nm, by axis, ε is 1.9 + 0.77i along b, 6.8 + 2.1i at 45° from a and 8.8 + 1.8i at 16° from c. Depending on the polarisation, the reflectance runs from 4 to 25%, a contrast of 21 points.", "Between 0.5 and 5 eV, a small sphere of it in water absorbs with its most prominent peak at 1.40 eV, where its cross-section for each volume is 44 μm² per μm³ and ε is −3.4 + 1.2i for the polarisation that absorbs most. The sphere's plasmon needs ε₁ near −3.5 and a small ε₂.", "From 1.21 eV to 1.65 eV the crystal is hyperbolic: ε₁ is negative for one polarisation and positive for another, and in both larger in size than ε₂. The loss matters least at 1.38 eV, where ε is −3.6 + 1.3i along b and 3.6 + 1.3i at 43° from c. Its lower end is set by the positive ε₁, and just beyond it ε is 1.6 + 1.7i at 49° from c. Its upper end is set by the negative ε₁, and just beyond it ε is −0.51 + 0.56i along b."]}, "run_times": {"this_property": ["r²SCAN single point with independent-particle optics (10 atoms, 300 k-points, 114 bands, k·p interpolation between the k-points): 16 s on 16 vCPUs (AMD EPYC)."]}}